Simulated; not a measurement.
{"formula": "Ba11In6O3", "space_group": "I4/mcm", "property": "surface energy and work function", "of": {"face": "(1 1 0)", "terminations": ["Ba, with Ba6O4 at 0.43 Å beneath it as cut", "Ba4In4, with In at 1.34 Å beneath it as cut"]}, "method": {"name": "r²SCAN on a slab", "program": "dft", "known_error": "In our r²SCAN tests, work functions were 0.2 eV too low on average and up to 0.7 (37 faces of 16 crystals), and five elements' mean surface energies within 21% of measurement; compounds' are untested."}, "notes": ["The surface stress is rough: in our test on one face of a metal, it went from 0.8 to 1.9 N/m with the mesh and the thickness.", "The cut breaks 12.2 Ba–In (3.58 to 3.87 Å) and 3.3 Ba–O (2.76 to 2.77 Å) bonds per nm², for the two new faces together.", "The slab's two sides differ, so its energy and stress are their means, and any pair of numbers is in the order of the terminations.", "The slab is bare and stoichiometric. A learned potential (PET-OMat) chose its cut and starting positions, from which r²SCAN relaxed it, with its middle held. A reconstruction may have been missed, and no other thickness was tried."], "structure": {"cell": {"a": 15.485, "c": 11.207}, "sites": [["Ba", "4c", 0, 0, 0], ["Ba", "8h", 0.2305, 0.7305, 0], ["Ba", "16i", 0.1261, 0.1261, 0.25], ["Ba", "16l", 0.1257, 0.6257, 0.2967], ["In", "8h", 0.0655, 0.5655, 0], ["In", "16k", 0.0007, 0.7571, 0], ["O", "4a", 0, 0, 0.25], ["O", "8e", 0.25, 0.25, 0.25]], "relaxed_in": "r²SCAN", "starting_structure": "a calculated one from the Materials Project", "slab": {"atoms": 40, "thickness_A": 10.9, "surface_cell": {"a": 11.21, "b": 12.3, "gamma": 62.9}}}, "values": {"mean_surface_energy_J_per_m2": 0.54, "work_function_eV": [2.31, 2.63], "mean_tensile_surface_stress_averaged_over_directions_N_per_m": 0.7, "outer_atoms_move_out_from_slab_middle_A": [{"Ba": 0.06}, {"Ba": {"least": 0.07, "greatest": 0.28}, "In": -0.2}]}, "ground_state": {"method": "r²SCAN", "program": "dft", "energy_above_hull_meV_per_atom": 0, "magnetic_order": "none"}, "notes_on_the_results": {"notes": ["Another cut of this face gives 0.53 J/m², as the mean of its two sides."]}, "run_times": {"this_property": ["The learned potential PET-OMat, first guess at the structure, which DFT may not use (40 atoms): 9 s on 4 vCPUs (AMD EPYC).", "The learned potential PET-OMat, screening and relaxations of candidate slabs, 4 runs: from 1.7 min (at most 112 atoms, 1 face) to 4.5 min (at most 194 atoms, 8 faces) on 16 vCPUs, summing to 12 min.", "r²SCAN relaxation in a fixed cell, 6 runs (cell with vacuum): from 5.9 min (40 atoms, 16 k-points, 4 steps) to 2.1 h (80 atoms, 9 k-points, 15 steps) on 16 vCPUs (AMD EPYC), summing to 6.3 h.", "r²SCAN single point, 5 runs: from 69 s (40 atoms, 192 k-points) to 35 min (80 atoms, 16 k-points, cell with vacuum) on 16 vCPUs (AMD EPYC), summing to 45 min.", "r²SCAN single point, 5 runs (80 atoms): from 8.8 min (16 k-points, cell with vacuum) to 14 min (25 k-points, cell with vacuum) on 32 vCPUs (AMD EPYC), summing to 58 min.", "Together these used 146 vCPU-hours.", "These runs were for 6 cuts of its faces together."]}}